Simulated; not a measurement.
{"formula": "Ga2O3", "space_group": "C2/m", "property": "point defect", "of": {"defect": "Y on Ga's site", "site": ["Ga", "4i", 0.3413, 0, 0.1855]}, "method": {"name": "HSE06 supercell at one k-point, with the atoms relaxed from where r²SCAN left them after a search in PBEsol, and corrected for its size, with r²SCAN's changes of energy in a larger supercell of 160 atoms", "program": "VASP 6.6.1, with our DFT code for the band gap and the permittivities, and pydefect 0.10.1 for the correction", "known_error": "This sort of defect wasn't checked systematically, but donors' levels deeper than 0.1 eV were 0.3 eV from measured ones on average, and anion vacancies' 0.5 eV; those tests had no larger supercell and no relaxation in the hybrid. This method failed a later check on impurities of many sorts, though it would have passed without the cases in Ge. It missed 11 of 52 measured levels, and we allowed at most a fifth. With each missed one put at a band edge, it was off by 17% of the gap on average, and a guess of mid-gap by 24%. That leaves out 54 more, which it hadn't settled or hadn't been run for. Of the 33 in hosts other than Ge it missed 2, and was off by 9%, against that guess's 24%."}, "notes": ["An electron that might trap itself beside it wasn't sought. An element's sites are numbered in the order in which the structure lists them.", "The remaining notes are on the crystal's structure and ground state.", "The gap in r²SCAN is typically 20 to 30% too narrow, by our tests."], "caution": "Some of these results are doubtful; see the notes after them.", "structure": {"cell": {"a": 12.255, "b": 3.039, "c": 5.808, "beta": 103.81}, "sites": [["Ga", "4i", 0.0905, 0, 0.2948], ["Ga", "4i", 0.3413, 0, 0.1855], ["O", "4i", 0.1642, 0, 0.6092], ["O", "4i", 0.1733, 0, 0.0635], ["O", "4i", 0.4963, 0, 0.7562]], "relaxed_in": "r²SCAN", "starting_structure": "a measured one from the Crystallography Open Database"}, "values": {"stable_charges": null, "transition_levels": null}, "ground_state": {"method": "r²SCAN", "program": "our DFT code", "energy_above_hull_meV_per_atom": 0, "magnetic_order": "none"}, "notes_on_the_results": {"notes": ["Charges from +2 to −2 were calculated, in a supercell of 80 atoms whose images lie 9.5 Å apart. There, at one mean-value k-point, away from Γ, VASP relaxed 60 defect structures with PBEsol, and then, with r²SCAN, the best at each charge that the defect held. A relaxation stops, often at its first step in the second functional, once it is predicted to gain under 4 meV more in the first or 8 meV in the second, and that gain is counted. One that runs out of steps may have up to 50 meV left. The size correction (after Kumagai and Oba) uses a static permittivity of 10.0 to 12.4 by axis. Each of two sites of Ga had its own search through the charges. The numbers here are for the site Ga2, on which the defect costs least in r²SCAN, to within 0.1 eV, in mid-gap.", "VASP then relaxed the perfect cell and three of the defect's structures in HSE06, on the same lattice. The perfect cell's atoms moved by up to 0.01 Å, which gained 0.03 eV, and the defect's structures were given the same moves beforehand. The valence-band top is the perfect cell's highest level, moved by r²SCAN's step from its k-point to the true top. The gap of 4.21 eV is HSE06's by our DFT code on r²SCAN's structure, plus the 0.03 eV by which relaxing widened it at the cell's k-point.", "With r²SCAN, VASP also relaxed the states that are stable or nearly so in a larger supercell, of 160 atoms whose images lie 12.2 Å apart, and corrected them likewise. That changed their energies by −0.02 eV at +1 and −0.03 eV at 0. HSE06 wasn't run in that cell, and its energies at those charges are given the same changes.", "Its levels in HSE06 aren't settled, since the study in r²SCAN, with self-interaction taken out, traps a hole on it, and the hybrid binds it less than that study does, and by under 0.6 eV if at all, starting from a structure from that study.", "Counting from the valence-band top, the study from r²SCAN's energies, in HSE06's gap of 4.18 eV on r²SCAN's structure, has (+1/0) at 0.68 eV. That study's energy at a charge of +1 isn't plain r²SCAN's, whose self-interaction tends to spread a carrier. The trapped hole's energy is taken from its orbital, as calculated in the same structure without that carrier. Not all of that study's levels are settled.", "These further numbers aren't settled. By HSE06's own states, at +2, +1 and 0, (+1/0) lies 0.24 eV above the valence-band top.", "This defect has settled charges or levels only in r²SCAN, so no other functional confirms them. The defect wasn't calculated in DD-RSH-CAM.", "Across a series of dopants on Ga's site in this crystal, r²SCAN and HSE06 agree on the trend of the levels that both give as values. Among 8 dopants, 25 pairs of those levels have the same charges and lie at least 5% of the gap apart in some functional, and both put 25 of these pairs in the same order. That leaves out any level that one of them doesn't settle, on which they may agree less. On whether a dopant can turn positive, negative, both or neither anywhere in the gap, they agree for 9 of the 10 whose stable charges both give. DD-RSH-CAM has too few of those levels to be compared."]}, "run_times": {"this_property": ["Our DFT code, r²SCAN single point (10 atoms, 96 k-points): 14 s on 4 vCPUs (Intel Xeon).", "Our DFT code, HSE06 single point with band energies (10 atoms, 72 k-points, bands at 5 k-points): 32 s on 16 vCPUs (Intel Xeon).", "Our DFT code, r²SCAN single point with band energies (10 atoms, 200 k-points, bands at 4 k-points): 5 s on 4 vCPUs (Intel Xeon).", "Our DFT code, r²SCAN DFPT Γ-point phonons, permittivity and Born charges with their ground state (10 atoms, 96 k-points, further k-points of its own for the field's response): 20 s on 16 vCPUs (Intel Xeon).", "pydefect, finite-size charge corrections, 69 runs: 1 to 4 s each on 4 vCPUs, summing to 2.6 min.", "Its runs, timed or not, include those on the perfect crystal, and the semilocal search for the defect's structures."]}}